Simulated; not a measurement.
{"formula": "Fe", "space_group": "Fd-3m", "property": "Bader charges", "method": {"name": "r²SCAN, with Bader's analysis of the density", "program": "our DFT code", "known_error": "In our tests on over 100 crystals, our DFT code's and VASP's mean charges of an element differed by 0.01 e in the median, and by about 0.3 e at most, in perchlorates, where our DFT code's match a calculation with all the electrons."}, "notes": ["Sites are numbered by element in the order of the structure's list, and are given only where an element's atoms differ by 0.05 e or more.", "A Bader charge is not an oxidation state: in a salt it's usually smaller, and in an alloy it also counts how the atoms share the space.", "Our own script averages the atoms' charges, and gives any maximum of the density on a bond between two like atoms of a non-metal or metalloid to those atoms.", "Electrons between the atoms, as in an electride, count as an atom's unless the density has a maximum there.", "The remaining notes are on the crystal's structure and ground state.", "r²SCAN can give a metal moments that are too large, or that the real one lacks, and can choose the wrong order."], "caution": "The crystal's structure or ground state is in some doubt; see the notes after the results.", "values": {"mean_charges_e": {"Fe": 0.0}, "charges_of_unlike_sites_e": {"Fe1": 0.31, "Fe2": -0.15}, "mean_basin_volumes_Å3": {"Fe": 12.3}}, "structure": {"origin_choice": 2, "cell": {"a": 6.66}, "sites": [["Fe", "8a", 0.125, 0.125, 0.125], ["Fe", "16d", 0.5, 0.5, 0.5]], "relaxed_in": "r²SCAN", "starting_structure": "a calculated one from the Alexandria database"}, "ground_state": {"method": "r²SCAN", "program": "our DFT code", "energy_above_hull_meV_per_atom": 128, "magnetic_order": "ferromagnetic"}, "notes_on_the_results": {"notes": ["The remaining notes are on the crystal's structure and ground state.", "Another structure of this formula, a measured one (COD 9006587) in space group Im-3m, lies 128 meV per atom below the crystal."]}, "run_times": {"this_property": ["Our DFT code, r²SCAN single point with Bader charges (6 atoms, 11×11×11 k-mesh, spin-polarised): 79 s on 4 vCPUs (Intel Xeon)."]}}